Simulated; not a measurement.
{"formula": "Hf6CuSb2", "space_group": "P-62m", "property": "orbital make-up of the electronic states", "method": {"name": "r²SCAN, with Löwdin's projections of the states", "program": "our DFT code", "known_error": "In our tests on 61 crystals, our DFT code and VASP agreed within 0.05 eV on a centre and 1 point on a share nine times in ten, but another choice of orbitals often changes a share by 10 to 60% of itself, and typically moves a centre by 0.1 eV, or by 0.3 for an early metal's d and 0.7 for a metal's p."}, "notes": ["Our DFT code projects the states on free atoms' orbitals, made orthogonal by Löwdin's method, and our own script averages over energy, so counts and shares are approximate.", "A shell's centre is the mean energy of the middle 80% of its filled states, over all its element's atoms, and its marks are the means around their 10% and 90% points. Its count includes its share of the bonds, so a formally empty shell has one too.", "Energies are from the Fermi level, and states are counted down to −12 eV, or −17 for Hf 5d, Sb 5s and Sb 5p. A shell may have gaps between its marks, so its centre is a mean and needn't be a level. Weight in a distant band can pull a mark far out, and the centre too.", "Densities of states are of both spins, and are converged to about 5%, except beside narrow peaks and in dips. Those at the Fermi level are averaged over about 0.1 eV, so beside a steep edge they take in its tail.", "The rest of the states lies in shells that aren't named, such as most elements' outer s, or in no orbital, as between the atoms. Most metals' empty p shells aren't projected on, so their neighbours' counts and shares take in part of that weight.", "These states are calculated without spin–orbit coupling, which would split Hf 5d and Sb 5p."], "values": {"filled_shells": {"Hf 5d": {"electrons_per_atom": 3.2, "centre_eV": -1.88, "lower_mark_eV": -5.3, "upper_mark_eV": -0.4}, "Cu 3d": {"electrons_per_atom": 9.5, "centre_eV": -3.95, "lower_mark_eV": -4.4, "upper_mark_eV": -3.3}, "Sb 5s": {"electrons_per_atom": 1.4, "centre_eV": -10.59, "lower_mark_eV": -11.4, "upper_mark_eV": -7.6}, "Sb 5p": {"electrons_per_atom": 3.6, "centre_eV": -3.95, "lower_mark_eV": -5.8, "upper_mark_eV": -1.7}}, "states_at_the_fermi_level_per_eV_per_atom": 0.65, "mean_states_per_eV_per_atom_in_ranges_from_the_fermi_level": {"−1.5 to 0 eV": 0.89, "−0.3 to 0 eV": 0.67, "0 to 0.3 eV": 0.55, "0 to 1.5 eV": 0.65}, "shares_at_the_fermi_level_percent": {"Hf 5d": 87, "Cu 3d": 4, "Sb 5p": 2, "the rest": 7}, "states_at_the_fermi_level_per_eV_per_atom_of_its_element": {"Hf 5d": 0.84, "Cu 3d": 0.24, "Sb 5s": 0.01, "Sb 5p": 0.065}}, "structure": {"cell": {"a": 7.616, "c": 3.715}, "sites": [["Hf", "3f", 0.3996, 0, 0], ["Hf", "3g", 0.7592, 0, 0.5], ["Cu", "1a", 0, 0, 0], ["Sb", "2d", "1/3", "2/3", 0.5]], "relaxed_in": "r²SCAN", "starting_structure": "a calculated one from the Alexandria database"}, "ground_state": {"method": "r²SCAN", "program": "our DFT code", "energy_above_hull_meV_per_atom": 0, "magnetic_order": "none"}, "notes_on_the_results": {"notes": ["Within 1.5 eV of the Fermi level the density of states, per eV and atom and averaged over about 0.1 eV, is highest (1.59) at −0.80 eV. It stays above half of that from −1.33 to −0.53 eV. Within 1.5 eV of the Fermi level it is lowest (0.32) at +0.60 eV."]}, "run_times": {"this_property": ["Our DFT code, r²SCAN single point with density of states (9 atoms, 360 k-points, 1,800-point k-mesh for the density of states): 42 s on 16 vCPUs (AMD EPYC)."]}}